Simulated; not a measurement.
{"formula": "LiTl3Np2S6", "space_group": "C2/m", "property": "orbital make-up of the electronic states", "method": {"name": "r²SCAN+rVV10, with Löwdin's projections of the states", "program": "our DFT code", "known_error": "In our tests on 61 crystals, our DFT code and VASP agreed within 0.05 eV on a centre and 1 point on a share nine times in ten, but another choice of orbitals often changes a share by 10 to 60% of itself, and typically moves a centre by 0.1 eV, or by 0.3 for an early metal's d and 0.7 for a metal's p."}, "notes": ["Our DFT code projects the states on free atoms' orbitals, made orthogonal by Löwdin's method, and our own script averages over energy, so counts and shares are approximate.", "A shell's centre is the mean energy of the middle 80% of its filled states, over all its element's atoms, and its marks are the means around their 10% and 90% points. Its count includes its share of the bonds, so a formally empty shell has one too.", "Energies are from the valence-band top, and states are counted down to −12 eV, or −17 for Tl 6s, Tl 6p, Np 6d and S 3p. A shell may have gaps between its marks, so its centre is a mean and needn't be a level. Weight in a distant band can pull a mark far out, and the centre too.", "In reality the 5f states of Np are much changed by spin–orbit coupling and by correlation, which are left out, so their figures are only a rough guide.", "The shares of the highest filled and the lowest empty state are means over any states that are degenerate with them. Those within 0.3 eV can differ, since a flatter band nearby can outweigh that state.", "The rest of the states lies in shells that aren't named, such as most elements' outer s, or in no orbital, as between the atoms. Most metals' empty p shells aren't projected on, so their neighbours' counts and shares take in part of that weight.", "The d shell of Np is wide enough to take in part of the neighbours' states, so its weight in the filled states can be too high.", "These states are calculated without spin–orbit coupling, which would split Tl 6p.", "The remaining notes are on the crystal's structure and ground state.", "A partly filled 5f shell has several states in r²SCAN, and a calculation can end in one that is up to 0.1 eV per atom above the lowest, with another gap and another ranking of the magnetic orders.", "The ground state's moments on neptunium are the spins alone, without the orbital moments that spin–orbit coupling brings. The real moments on neptunium, and their order, may be quite different, or they may vanish.", "r²SCAN puts the filled 5f levels of neptunium too high and the empty ones too low, so the real gap may be much wider than r²SCAN's. The ground state leaves out spin–orbit coupling, which may narrow or close its gap.", "r²SCAN+rVV10 can choose the wrong magnetic order, or give one to a crystal that really has none."], "structure": {"cell": {"a": 6.879, "b": 11.953, "c": 7.752, "beta": 106.9}, "sites": [["Li", "2a", 0, 0, 0], ["Tl", "2d", 0, 0.5, 0.5], ["Tl", "4h", 0, 0.1602, 0.5], ["Np", "4g", 0, 0.333, 0], ["S", "4i", 0.2781, 0, 0.8077], ["S", "8j", 0.2409, 0.1741, 0.2028]], "relaxed_in": "r²SCAN+rVV10", "starting_structure": "a calculated one from the Alexandria database"}, "values": {"filled_shells": {"Tl 6s": {"electrons_per_atom": 1.9, "centre_eV": -4.11, "lower_mark_eV": -5.8, "upper_mark_eV": -0.9}, "Tl 6p": {"electrons_per_atom": 0.9, "centre_eV": null, "lower_mark_eV": null, "upper_mark_eV": -1.5}, "Np 6d": {"electrons_per_atom": 2.3, "centre_eV": null, "lower_mark_eV": null, "upper_mark_eV": -1.3}, "Np 5f": {"electrons_per_atom": 3.9, "centre_eV": -0.76, "lower_mark_eV": -2.0, "upper_mark_eV": -0.1}, "S 3p": {"electrons_per_atom": 4.5, "centre_eV": -2.11, "lower_mark_eV": -3.8, "upper_mark_eV": -0.9}}, "shares_within_0.3_eV_of_the_valence_band_top_percent": {"Np 5f": 63, "S 3p": 29, "Tl 6s": 3, "Tl 6p": 2, "Np 6d": 2, "the rest": 1}, "shares_within_0.3_eV_of_the_conduction_band_bottom_percent": {"Np 5f": 85, "S 3p": 5, "Np 6d": 5, "Tl 6p": 2, "the rest": 2}, "shares_of_the_highest_filled_state_percent": {"Np 5f": 59, "S 3p": 33, "Tl 6s": 4, "Np 6d": 1, "Tl 6p": 1, "the rest": 1}, "shares_of_the_lowest_empty_state_percent": {"Np 5f": 93, "S 3p": 3, "Np 6d": 1, "the rest": 2}}, "ground_state": {"method": "r²SCAN+rVV10", "program": "our DFT code", "energy_above_hull_meV_per_atom": null, "magnetic_order": "antiferromagnetic"}, "notes_on_the_results": {"notes": ["Part of Tl 6p lies far down, among the s bands, which pull its lower mark down to −11.9 eV, and can pull its centre too, which comes out at −4.31 eV, so neither is given as a value.", "Part of Np 6d lies far down, among the s bands, which pull its lower mark down to −12.1 eV, and can pull its centre too, which comes out at −4.19 eV, so neither is given as a value.", "The remaining notes are on the crystal's structure and ground state.", "The f electrons can settle in several states here, and a plain start needn't reach the lowest. So after a first relaxation and search of the magnetic orders, our DFT code searched for it, on coarse settings and with no symmetry imposed. The r²SCAN+rVV10 structure and order were then found again, starting from that search's orbitals. A lower state may still exist, as in a larger cell. The crystal isn't compared with competing phases, since their orbitals weren't searched in that way. The ground state wasn't run with spin–orbit coupling, since such a run can't be started from chosen orbitals here."]}, "run_times": {"this_property": ["Our DFT code, r²SCAN+rVV10 single point with density of states (24 atoms, 75 k-points, 400-point k-mesh for the density of states, spin-polarised): 6.5 min on 16 vCPUs (Intel Xeon)."]}}